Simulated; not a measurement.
{"formula": "LiFe2F6", "space_group": "P4_2nm", "property": "magnetic ground state among collinear orders", "method": {"name": "r²SCAN+U (U = 2.5 eV on Fe)", "program": "dft", "known_error": "On oxides and halides with a U in our tests, it told rightly whether a magnet has a net moment or is an antiferromagnet in 158 of 184, missed measured ordered moments by 0.3 μB on average, and gave an order to 10 of 11 that really have none. Its competing phases and elements may have used one too. Put on one zero, their energies agreed within 0.13 meV per atom in nine of ten, but about one magnetic run in fifty ended in another state."}, "notes": ["The moments are spins alone, and a site's is that within a sphere whose radius is about 0.4 of its atom's shortest bond.", "A label such as Fe1 counts that element's sites, in the structure's order.", "In our tests on five chlorides and bromides, the gap in r²SCAN with a U was up to 1.5 eV too narrow. We have tested no fluoride, whose gap may be several eV too narrow."], "caution": "Some of these results are doubtful; see the notes after them.", "structure": {"cell": {"a": 4.666, "c": 9.287}, "sites": [["Li", "2a", 0, 0, 0], ["Fe", "2a", 0, 0, 0.3301], ["Fe", "2a", 0, 0, 0.6624], ["F", "4c", 0.1986, 0.1986, 0.5072], ["F", "4c", 0.1952, 0.1952, 0.8222], ["F", "4c", 0.2074, 0.2074, 0.1606]], "relaxed_in": "r²SCAN+U (U = 2.5 eV on Fe)", "starting_structure": "a measured one from the Crystallography Open Database"}, "values": {"magnetic_order": "antiferromagnetic", "kind_of_order_is_decided_in_this_method": true, "net_moment_μB_per_formula_unit": 0.0, "site_moments_μB": {"Fe1": [3.46, -3.46], "Fe2": [4.08, -4.08], "F1": [0.11, -0.11], "F2": [0.04, -0.04], "F3": [0.07, -0.07]}, "list_of_orders": [{"order": "the ground state's order (spins opposed in none of the Fe1–Fe2 pairs at 3.09 Å, all at 3.65 Å and none of the Fe1–Fe1 pairs at 4.67 Å)", "energy_meV_per_magnetic_atom": -35}, {"order": "spins opposed in all of the Fe1–Fe2 pairs at 3.09 Å, all at 3.65 Å and none of the Fe1–Fe1 pairs at 4.67 Å", "energy_meV_per_magnetic_atom": -32}, {"order": "spins opposed in none of the Fe1–Fe2 pairs at 3.09 Å, half at 3.65 Å and all of the Fe1–Fe1 pairs at 4.67 Å", "energy_meV_per_magnetic_atom": -23}, {"order": "parallel spins", "energy_meV_per_magnetic_atom": 0}]}, "measured": ["The measured magnetic order is antiferromagnetic, by neutron diffraction, on a powder, at low temperature (quoted by Lin et al., arXiv:1711.06981, 2017).", "A real order can be non-collinear, or repeat over a longer distance than any of the few arrangements that are calculated."], "ground_state": {"method": "r²SCAN+U", "program": "dft", "energy_above_hull_meV_per_atom": 0}, "notes_on_the_results": {"notes": ["By their coarse meshes of k-points, the list's energies can be several meV off.", "Spins are parallel out to 3.09 Å, and opposed in all of the Fe1–Fe2 pairs at 3.65 Å and in none of the Fe1–Fe1 pairs at 4.67 Å. The spins form alternating (100) layers, 2.3 Å apart.", "This is the lowest state found from 16 collinear starts. The list's distances and energies, per Fe, are from rougher runs with fewer k-points, on the structure relaxed from parallel spins. With the two compared states relaxed and with the full k-points, this state lies 36 meV per Fe below parallel spins. The list leaves out further states, from −19.2 up.", "The electrons with a U may settle in several states, and this is the lowest that a search found in this cell."]}}